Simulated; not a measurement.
{"formula": "Ti6N5", "space_group": "C2/m", "property": "Bader charges", "method": {"name": "r²SCAN, with Bader's analysis of the density", "program": "our DFT code", "known_error": "In our tests on over 100 crystals, our DFT code's and VASP's mean charges of an element differed by 0.01 e in the median, and by about 0.3 e at most, in perchlorates, where our DFT code's match a calculation with all the electrons."}, "notes": ["A Bader charge is not an oxidation state: in a salt it's usually smaller, and in an alloy it also counts how the atoms share the space.", "Our own script averages the atoms' charges, and gives any maximum of the density on a bond between two like atoms of a non-metal or metalloid to those atoms.", "Electrons between the atoms, as in an electride, count as an atom's unless the density has a maximum there."], "structure": {"cell": {"a": 5.183, "b": 8.963, "c": 5.183, "beta": 109.57}, "sites": [["Ti", "4i", 0.2375, 0, 0.7619], ["Ti", "8j", 0.2418, 0.1747, 0.2465], ["N", "2a", 0, 0, 0], ["N", "4g", 0, 0.3343, 0], ["N", "4h", 0, 0.1655, 0.5]], "relaxed_in": "r²SCAN", "starting_structure": "a calculated one, made by putting other elements into a structure from the Materials Project or the Crystallography Open Database and relaxing it with the learned potential PET-OMat"}, "values": {"mean_charges_e": {"Ti": 1.57, "N": -1.88}, "mean_basin_volumes_Å3": {"Ti": 9.4, "N": 11.4}}, "ground_state": {"method": "r²SCAN", "program": "our DFT code", "energy_above_hull_meV_per_atom": 0, "magnetic_order": "none"}, "run_times": {"this_property": ["Our DFT code, r²SCAN single point with Bader charges (11 atoms, 768 k-points): 14 s on 16 vCPUs (AMD EPYC)."]}}